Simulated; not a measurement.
{"formula": "Mg2Mo3O8", "space_group": "P6_3mc", "property": "relaxed structure and formation energy", "method": {"name": "r²SCAN", "program": "dft", "known_error": "On oxides and halides in our tests, it missed measured formation enthalpies by 0.07 eV per atom and volumes by 1% on average. Its competing phases and elements may have used any of our builds. Put on one zero, their energies agreed within 0.13 meV per atom in nine of ten, but about one magnetic run in fifty ended in another state."}, "notes": ["A learned potential took the relaxation's first steps, and DFT finished it. No distortion of lower symmetry was looked for, except any that an order of spins or orbitals brings, so the crystal may be unstable against one.", "The hull is built from a list of measured and predicted phases of these elements, in the same method. Most of those were relaxed by a learned potential and then loosely by DFT, which in a few left the potential's cell as it was.", "In our tests the cohesive energies of 22 transition metals missed by 0.4 eV per atom on average, and a compound carries its elements' errors in proportion.", "A label such as Mg1 counts that element's sites, in the structure's order.", "The formation energy is relative to hcp Mg, bcc Mo and O₂ molecules.", "The gap in r²SCAN is typically 20 to 30% too narrow, by our tests."], "values": {"formation_energy_eV_per_atom": -2.432, "energy_above_hull_meV_per_atom": 0, "cohesive_energy_eV_per_atom": 5.74, "band_gap_eV": 1.99, "gap_is_direct": true, "least_direct_gap_eV": 1.99, "density_g_per_cm3": 5.42, "volume_Å3_per_atom": 10.94, "magnetic_order": "none", "dimensions_of_bonding": 3, "is_polar": true, "nearest_neighbours_Å": {"Mo–O": 1.95, "Mg–O": 1.96}, "neighbours": {"Mg1": "4 O at 1.96 Å [MgO₄ tetrahedron, angles 104 to 114°]", "Mg2": "6 O (3 at 2.05 and 3 at 2.11 Å) [MgO₆ octahedron, angles 78 to 96°]", "Mo": "6 O at 1.95 to 2.15 Å and 2 Mo at 2.51 Å [MoO₆ octahedron, angles 79 to 101°]", "O1": "3 Mo at 2.03 Å", "O2": "1 Mg at 1.96 Å and 3 Mo at 2.15 Å", "O3": "2 Mo at 1.95 Å and 1 Mg at 2.05 Å", "O4": "2 Mg at 1.96 and 2.11 Å and 2 Mo at 2.08 Å"}, "shortest_distances_of_other_pairs_Å": {"Mg–Mo": 3.2, "Mg–Mg": 3.38}, "lowest_mixture_of_other_formulas": [{"formula": "MoO2", "space_group": "P2_1/c", "share_of_atoms": 0.692, "formation_energy_eV_per_atom": -2.11, "structure_is_from": "the Materials Project"}, {"formula": "MgO", "space_group": "Fm-3m", "share_of_atoms": 0.308, "formation_energy_eV_per_atom": -2.973, "structure_is_from": "the Materials Project"}], "energy_above_that_mixture_meV_per_atom": -57}, "measured": ["Measured at an unlisted temperature: a = 5.763 Å and c = 9.877 Å (Abe et al., Journal of Solid State Chemistry, 2009; COD 1563738). The relaxed volume is 0.1% larger. In the measured cell, the relaxed fractional coordinates put every atom within 0.01 Å of its measured place.", "Measured: volume 10.93 Å³/atom (293 K, diffraction)."], "structure": {"cell": {"a": 5.754, "c": 9.923}, "sites": [["Mg", "2b", "1/3", "2/3", 0], ["Mg", "2b", "1/3", "2/3", 0.4355], ["Mo", "6c", 0.1455, 0.8545, 0.6968], ["O", "2a", 0, 0, 0.0543], ["O", "2b", "1/3", "2/3", 0.8024], ["O", "6c", 0.1674, 0.8326, 0.3138], ["O", "6c", 0.4875, 0.5125, 0.5806]], "relaxed_in": "r²SCAN", "before_relaxation": {"source": "a measured one from the Crystallography Open Database", "space_group": "P6_3mc", "cell": {"a": 5.763, "c": 9.877}, "sites": [["Mg", "2b", "1/3", "2/3", 0], ["Mg", "2b", "1/3", "2/3", 0.4347], ["Mo", "6c", 0.1462, 0.8538, 0.6963], ["O", "2a", 0, 0, 0.0539], ["O", "2b", "1/3", "2/3", 0.8024], ["O", "6c", 0.1674, 0.8326, 0.313], ["O", "6c", 0.4874, 0.5126, 0.5796]]}}, "notes_on_the_results": {"notes": ["Through its 4 O, Mg1 shares corners with 3 Mg (Mg–O–Mg 113°) and 9 Mo. Through its 6 O, Mg2 shares edges with 3 Mo, and corners with 3 Mg (Mg–O–Mg 113°) and 6 Mo. Through its 6 O, Mo shares edges with 1 Mg and 4 Mo, and corners with 5 Mg.", "Another structure of this formula, one from the Materials Project in space group P6_3mc too but with its atoms arranged differently, lies 59 meV per atom above the crystal.", "The relaxed crystal is itself among the listed phases, one from our own calculations.", "No moments survive from a start with parallel spins.", "The band gap is direct, at M."]}, "run_times": {"relaxation_and_ground_state": ["The learned potential PET-MAD, first guess at the structure, which DFT may not use (26 atoms): 16 s on 4 vCPUs (AMD EPYC).", "r²SCAN single point, 2 runs (26 atoms): 48 s (196 k-points) and 53 s (48 k-points, spin-polarised) on 4 vCPUs (Intel Xeon).", "r²SCAN relaxation (26 atoms, 48 k-points, 6 steps): 9 s on 16 vCPUs (AMD EPYC).", "r²SCAN single point with band energies (26 atoms, 48 k-points, bands at 49 k-points): 14 s on 16 vCPUs (AMD EPYC).", "r²SCAN single point with band energies (26 atoms, 48 k-points, bands at 17 k-points): 24 s on 4 vCPUs (Intel Xeon).", "Together these used 16 vCPU-minutes."]}}